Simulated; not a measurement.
{"formula": "LiAl3", "space_group": "Pm-3m", "property": "relaxed structure and ground state", "method": {"name": "BEEF-vdW", "program": "VASP 6.6.1", "in_general": "The crystal is relaxed with density functional theory in VASP, a plane-wave PAW code, using BEEF-vdW, a nonlocal van der Waals functional that was trained on molecules, solids and surfaces, with spin. DFT starts from a learned potential's guess (PET-MAD or PET-OMat) where that lies near the starting structure, and from the starting structure too where the guess goes far. A few collinear magnetic orders are tried wherever a moment survives, and the relaxation keeps the starting symmetry unless such an order lowers it. All this is at 0 K, for perfectly ordered crystals, without zero-point energy, spin–orbit coupling or a Hubbard U. VASP gives the energies, forces and stresses, and our own optimiser moves the atoms and the cell, with the stress corrected for the finite cutoff."}, "structure": {"cell": {"a": 4.009}, "sites": [["Li", "1a", 0, 0, 0], ["Al", "3c", 0, 0.5, 0.5]], "relaxed_in": "BEEF-vdW", "starting_structure": "a calculated one from the Materials Project", "before_relaxation": {"space_group": "Pm-3m", "cell": {"a": 3.996}, "sites": [["Li", "1a", 0, 0, 0], ["Al", "3c", 0, 0.5, 0.5]]}}, "values": {"volume_Å3_per_atom": 16.11, "density_g_per_cm3": 2.26, "formation_energy_eV_per_atom": -0.094, "band_gap_eV": 0.0, "magnetic_order": "none"}, "notes_on_the_results": {"notes": ["Relaxed LiAl₃: space group Pm-3m, 4 atoms in the primitive cell, 16.11 Å³ per atom, 2.26 g/cm³", "Neighbours: Li has 12 Al at 2.83 Å [cuboctahedron]. Al has 4 Li at 2.83 Å and 8 Al at 2.83 Å [cuboctahedron].", "Formation energy: −0.094 eV per atom, from bcc Li (space group Im-3m) and fcc Al (space group Fm-3m).", "Magnetism: no moments survive from a start with parallel spins.", "Band gap (BEEF-vdW): none, so it is a metal. The density of states at the Fermi level, averaged over about 0.1 eV, is 0.33 per eV per atom."]}, "run_times": {"this_calculation": ["VASP, BEEF-vdW single point (4 atoms, 5×5×5 k-mesh, spin-polarised, light settings): 11 s on 16 vCPUs (AMD EPYC).", "The learned potential PET-OMat, finite-difference Hessian to precondition DFT's relaxation, 2 runs (4 atoms): 9 to 14 s each on 4 vCPUs (AMD EPYC).", "VASP, BEEF-vdW relaxation, 2 runs (4 atoms, 3 steps): 28 s (500 k-points) and 36 s (13×13×13 k-mesh) on 16 vCPUs.", "VASP, BEEF-vdW single point with band energies (4 atoms, 686 k-points, bands at 100 k-points): 19 s on 16 vCPUs (AMD EPYC).", "Together these used 27 vCPU-minutes."]}}